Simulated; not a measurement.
{"formula": "Al2Te2Se", "space_group": "Imm2", "property": "infrared spectrum", "method": {"name": "r²SCAN+rVV10, from the harmonic vibrations at Γ and the Born charges, with the response to a field in r²SCAN", "program": "dft", "known_error": "In our tests of r²SCAN on 200 measured infrared and Raman lines of 41 crystals, half of the frequencies were within 1.6% and nine in ten within 7%, soft ones worst, but no intensity was compared with a measurement."}, "notes": ["By symmetry, the optical modes are 2A2, seen in Raman spectra alone; and 4A1 + 2B1 + 4B2, seen in both Raman and infrared spectra.", "Only a few kinds of bond are examined in naming a mode's motion, so it may also stretch others.", "The lines are at their harmonic, transverse frequencies. Stability away from Γ wasn't calculated. Intensities are areas, averaged over directions and for a mole of the formula as it's written. A relative one has the largest as 100, and is null where symmetry forbids the line. Brackets give the direction of the field that is absorbed. Only the main shares of the kinetic energy are given.", "The values leave out spin–orbit coupling.", "The remaining notes are on the crystal's structure and ground state.", "The gap in r²SCAN+rVV10 is typically 20 to 30% too narrow, by our tests."], "structure": {"cell": {"a": 4.132, "b": 12.202, "c": 5.91}, "sites": [["Al", "4d", 0, 0.1529, 0], ["Te", "4d", 0, 0.3427, 0.2169], ["Se", "2a", 0, 0, 0.2362]], "relaxed_in": "r²SCAN+rVV10", "starting_structure": "a calculated one, made by putting other elements into a structure from the Materials Project or the Crystallography Open Database and relaxing it with the learned potential PET-OMat"}, "values": {"infrared_active_lines": 10, "strongest_line_cm-1": 267, "its_intensity_km_per_mol": 542, "total_intensity_km_per_mol": 1638, "highest_polar_longitudinal_frequency_cm-1": 413, "lines": [{"frequency_cm-1": 56, "symmetry": "B1 (∥ a)", "relative_intensity": 2, "raman_active": true, "kinetic_energy": "Se 80%, Te 18%"}, {"frequency_cm-1": 76, "symmetry": "A2", "relative_intensity": null, "raman_active": true, "kinetic_energy": "Te 82%, Al 18%"}, {"frequency_cm-1": 92, "symmetry": "B2 (∥ b)", "relative_intensity": 0, "raman_active": true, "kinetic_energy": "Te 73%, Se 17%"}, {"frequency_cm-1": 106, "symmetry": "A1 (∥ c)", "relative_intensity": 0, "raman_active": true, "kinetic_energy": "Te 95%"}, {"frequency_cm-1": 131, "symmetry": "A1 (∥ c)", "relative_intensity": 1, "raman_active": true, "kinetic_energy": "Se 66%, Te 23%"}, {"frequency_cm-1": 171, "symmetry": "B2 (∥ b)", "relative_intensity": 0, "raman_active": true, "kinetic_energy": "Te 52%, Se 42%"}, {"frequency_cm-1": 256, "symmetry": "A2", "relative_intensity": null, "raman_active": true, "kinetic_energy": "Al 82%, Te 18%", "motion": "turns Al₂Se groups"}, {"frequency_cm-1": 267, "symmetry": "B1 (∥ a)", "relative_intensity": 100, "raman_active": true, "kinetic_energy": "Al 83%, Te 17%", "motion": "stretches Al–Te"}, {"frequency_cm-1": 291, "symmetry": "A1 (∥ c)", "relative_intensity": 63, "raman_active": true, "kinetic_energy": "Al 84%, Te 16%", "motion": "bends Al₂Se groups"}, {"frequency_cm-1": 314, "symmetry": "B2 (∥ b)", "relative_intensity": 38, "raman_active": true, "kinetic_energy": "Al 91%", "motion": "turns Al₂Se groups"}, {"frequency_cm-1": 379, "symmetry": "B2 (∥ b)", "relative_intensity": 80, "raman_active": true, "kinetic_energy": "Al 80%, Se 19%", "motion": "stretches Al–Se antisymmetrically"}, {"frequency_cm-1": 399, "symmetry": "A1 (∥ c)", "relative_intensity": 17, "raman_active": true, "kinetic_energy": "Al 86%", "motion": "stretches Al–Se symmetrically"}]}, "ground_state": {"method": "r²SCAN+rVV10", "program": "dft", "energy_above_hull_meV_per_atom": 22, "magnetic_order": "none"}, "notes_on_the_results": {"notes": ["The Born charges, as means over directions and each element's atoms, are 2.45 for Al, −1.53 for Te and −1.84 for Se. A line's dipole needn't follow from the mean Born charges, since their principal values run from −2.06 to −0.70 for Te and from −2.95 to −1.01 for Se."]}, "run_times": {"this_property": ["r²SCAN+rVV10 finite-difference Γ-point phonons with their ground state (5 atoms, 120 k-points): 47 s on 4 vCPUs (AMD EPYC 9R45).", "r²SCAN DFPT permittivity and Born charges with their ground state (5 atoms, 120 k-points, 360-point k-mesh for the density and further k-points of its own for the field's response): 64 s on 4 vCPUs (Intel Xeon 6975P-C).", "Together these used 7.4 vCPU-minutes."]}}